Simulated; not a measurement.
{"formula": "Zr3Ru2In", "space_group": "P4/mmm", "property": "optical response and colour of a metal", "method": {"name": "r²SCAN", "program": "dft", "known_error": "In our tests on 21 metals, its reflectance near 633 nm missed the measured one by 4 percentage points in the median, but by 19 to 28 in copper, TiN and AuAl₂, and in an earlier test by 38 in VN."}, "notes": ["The spectrum is that of independent particles, without local fields or spin–orbit coupling. The free electrons' damping isn't calculated, but taken as 0.1 eV. The transitions between bands are smeared by 0.1 eV, and their lifetimes, which would smooth peaks and dips, are left out.", "A reflectance is a flat surface's at normal incidence, and the colour is that of its mirror reflection in daylight. They and ε are means over polarisations. The film is free-standing and has that mean ε, and the sunlight is AM1.5G. The sphere is far smaller than the wavelength, and a value for a range is a mean over photon energy. The dip is the lowest clear local minimum from 390 to 750 nm, and its place is only rough.", "The lowest plasmon is taken as the first energy at which ε₁ rises through zero with an ε₂ under 2, or under 5 if that zero is sharp. The strongest peak of energy loss can lie far higher. Over 8 eV ε₁ often grazes zero, so the plasmon can be many eV wide, and another zero could have counted. Its energy hasn't been tested against measurement."], "structure": {"cell": {"a": 3.218, "c": 11.005}, "sites": [["Zr", "1a", 0, 0, 0], ["Zr", "2g", 0, 0, 0.2993], ["Ru", "2h", 0.5, 0.5, 0.149], ["In", "1d", 0.5, 0.5, 0.5]], "relaxed_in": "r²SCAN", "starting_structure": "a calculated one from the Alexandria database"}, "values": {"unscreened_plasma_energy_of_free_electrons_eV": 3.19, "least_unscreened_plasma_energy_over_polarisations_eV": 3.05, "polarisation_of_plasmon_and_onset": "along c", "lowest_plasmon_eV": 12.73, "interband_onset_eV": null, "reflectance_percent": {"450 nm": 50, "550 nm": 56, "633 nm": 57, "650 nm": 58}, "permittivity_at_633_nm": {"ε1": 1.9, "ε2": 27}, "dip_in_reflectance": {"wavelength_nm": 400, "reflectance_percent": 47}, "interband_ε2": {"0.5 eV": 38, "0.75 eV": 35, "1 eV": 44, "1.25 eV": 33, "1.5 eV": 41, "2 eV": 26, "3 eV": 17, "5 eV": 14}, "colour_CIELAB": {"L*": 80, "a*": -1, "b*": 5, "C*": 5}, "sunlight_absorbed_by_an_opaque_piece_percent": 42, "daylight_through_a_10_nm_film_percent": 18, "width_of_hyperbolic_range_eV": 0.0, "absorption_of_a_small_sphere_in_water_um2_per_um3": {"400 to 700 nm": 12, "700 to 1350 nm": 3.4}, "mean_interband_ε2_from_800_to_2500_nm": 38}, "ground_state": {"method": "r²SCAN", "program": "dft", "energy_above_hull_meV_per_atom": 56, "magnetic_order": "none"}, "notes_on_the_results": {"notes": ["The free electrons' plasma energy is 3.19 eV (3.1 across c and 3.5 along c). The plasmon is given for light polarised along c, where the crystal conducts best. That polarisation's ε₁ first rises through zero at 0.55 eV, but with an ε₂ of 36 that is too damped to count as a plasmon. The lowest zero that is sharp, or has little loss, is the plasmon at 12.73 eV.", "Up to 8 eV, the mean ε₂ of the transitions between bands has local peaks of 48 at 0.9 eV and 42 at 1.5 eV. For light polarised along c, the ε₂ of the transitions between bands is already over 1 at 0.3 eV, the lowest energy that is looked at, so no onset is given. A clear window, in which it stays under 1 just above the plasmon, is looked for only where the plasmon lies under 5 eV.", "At 633 nm, by axis, ε is −1.7 + 30i across c and 9.2 + 22i along c. Depending on the polarisation, it reflects 61% across c and 50% along c, a contrast of 10 points by the unrounded values.", "The absorption of a small sphere of it in water has no strong, clear peak between 0.5 and 5 eV, but rises to 39 μm² per μm³ by 5 eV. The sphere's plasmon needs ε₁ near −3.5 and a small ε₂.", "From 1.78 eV to 2.38 eV, ε₁ is negative for one polarisation and positive for another, and that is the widest of several such stretches. But to count as hyperbolic it has to be larger in size than ε₂ in both, and no such range is 0.05 eV wide. Within that stretch it comes nearest at 2.16 eV, where ε is −1.6 + 25i across c and 8.3 + 25i along c."]}, "run_times": {"this_property": ["r²SCAN single point with independent-particle optics (6 atoms, 512 k-points, 128-point k-mesh for the optics, 101 bands, k·p interpolation between the k-points): 61 s on 4 vCPUs (Intel Xeon)."]}}